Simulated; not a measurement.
{"formula": "C16H14N4O6", "space_group": "P2_1/c", "property": "point defect", "of": {"defect": "S on O's site", "site": ["O", "4e", 0.0064, 0.2535, 0.172]}, "method": {"name": "r²SCAN+rVV10 supercell at one k-point, searched from several starting structures in PBEsol, corrected for its size, and set against HSE06's band edges", "program": "VASP 6.6.1, with our DFT code for the band edges and the permittivity, and pydefect 0.10.1 for the correction"}, "notes": ["Charges from +2 to −2 were calculated, in a supercell of 160 atoms whose images lie 10.7 Å apart. There, at one mean-value k-point, away from Γ, VASP relaxed 17 defect structures with PBEsol, and then, with r²SCAN+rVV10, the best at each charge that the defect held. A relaxation stops, often at its first step in the second functional, once it is predicted to gain under 4 meV more in the first or 8 meV in the second, and that gain is counted. One that runs out of steps may have up to 50 meV left. The size correction (after Kumagai and Oba) uses a static permittivity of 4.0 to 6.3 by axis. Of three sites it is on the one that is lowest at a charge of 0, by 0.12 and 0.44 eV in PBEsol. Its other charges were started only there, and on another site its levels may differ.", "An electron that might trap itself beside it wasn't sought. Only the nearest neighbours are listed, so longer bonds may be left out."], "caution": "Some of these results are doubtful; see the notes after them.", "values": {"stable_charges": null, "transition_levels": null, "formation_energy_with_fermi_level_at_valence_band_top_eV": null, "formation_energy_with_fermi_level_in_mid_gap_eV": null}, "structure": {"cell": {"a": 13.279, "b": 5.354, "c": 10.895, "beta": 110.24}, "sites": [["C", "4e", 0.0016, 0.114, 0.0776], ["C", "4e", 0.0761, 0.064, 0.0072], ["C", "4e", 0.2057, 0.6133, 0.2076], ["C", "4e", 0.2301, 0.5391, 0.8464], ["C", "4e", 0.3065, 0.6453, 0.1997], ["C", "4e", 0.3325, -0.0003, 0.3435], ["C", "4e", 0.3706, 0.6615, 0.7691], ["C", "4e", 0.4042, 0.2065, 0.4159], ["H", "4e", 0.0932, 0.7458, 0.291], ["H", "4e", 0.1516, 0.0361, 0.6594], ["H", "4e", 0.192, 0.0773, 0.3993], ["H", "4e", 0.2936, 0.1447, 0.9926], ["H", "4e", 0.3353, 0.5176, 0.1422], ["H", "4e", 0.4184, -0.0058, 0.0321], ["H", "4e", 0.4506, 0.634, 0.7665], ["O", "4e", 0.0064, 0.2535, 0.172], ["O", "4e", 0.1674, 0.1425, 0.0192], ["O", "4e", 0.4932, 0.2303, 0.4037], ["N", "4e", 0.171, 0.7299, 0.7801], ["N", "4e", 0.3699, 0.1432, 0.9908]], "relaxed_in": "r²SCAN+rVV10", "starting_structure": "a measured one from the Crystallography Open Database"}, "ground_state": {"method": "r²SCAN+rVV10", "program": "our DFT code", "energy_above_hull_meV_per_atom": 229, "magnetic_order": "none"}, "notes_on_the_results": {"notes": ["The band edges are HSE06's, by our DFT code, 2.6 eV apart. Aligned by the mean electrostatic potential, HSE06's valence-band top lies 0.74 eV below r²SCAN+rVV10's, and its conduction-band bottom 0.42 eV above r²SCAN+rVV10's, whose gap is 1.47 eV with the supercell's settings. Unless it is said below, a deep level stays put while those edges move, so its depth changes by that edge's shift.", "The defect's levels aren't settled, since the search for a trapped hole found only one that has at most a quarter of its orbital on any one atom, and whose depth this method can't give. Such a carrier can still be a small polaron that one atom shares with its neighbours. By r²SCAN or r²SCAN+rVV10, with the self-interaction taken out, most that we examined had over two thirds of their orbital on seven atoms.", "What follows is what came out all the same, and none of it is settled. The states that are counted give no level in the gap.", "At a charge of 0, it has 1 C at 1.66 Å and 1 H at 1.95 Å, where O had 1 C at 1.26 Å and 1 H at 1.51 Å.", "Formation energy, not settled: 0.24 eV with the Fermi level in mid-gap (0.24 eV at the valence-band top and 0.24 eV at the conduction-band bottom), with chemical potentials, counted from the elements at 0 K, of −0.14 eV for S and −2.36 eV for O, in equilibrium with elemental C, solid NH₄CH₂O₂N from the Materials Project, solid NH₄HCO₃ from the Materials Project, solid (NH₄)₄(CO₃)(HCO₃)₂·H₂O from the Materials Project and solid (NH₄)₂SO₄ from the Materials Project. By these energies the crystal can't form from H₂, N₂ and O₂ at 1000 K and 1 bar (−0.71 eV for H, −1.03 eV for N and −1.10 eV for O), so, of the growths that its competing phases allow, the one that needs the least of those gases is taken, whether or not it is the best. These energies put the crystal 229 meV per atom above its competing phases of other formulas, so it is taken as level with them, which narrows the chemical potentials' range or fixes them.", "These further numbers aren't settled. At a charge of +1 the search for a trapped hole found one that is bound by 0.66 eV, but only 17% of it lies on its leading atom. The distortion that traps the hole costs 0.55 eV, so that its light would peak at 1.41 eV.", "The remaining notes are on the crystal's structure and ground state.", "Its volume ends 5% smaller than in the measured structure from which it began. The calculation leaves out thermal and zero-point expansion.", "In our tests on crystals of molecules, so narrow a gap in r²SCAN+rVV10 was typically 25 to 40% narrower than HSE06's, which may itself be too narrow."], "on_the_method": {"known_error": "This sort of defect wasn't checked systematically, but donors' levels deeper than 0.1 eV were 0.4 eV from measured ones on average, and anion vacancies' 0.6 eV; formation energies were 0.5 eV off for Schottky and Frenkel pairs, nearly all in halides, and a like calculation of neutral oxygen vacancies was 0.8 eV off."}}, "run_times": {"this_property": ["Our DFT code, r²SCAN single point, 2 runs (80 atoms): 7 s (18 k-points) and 14 s (60 k-points) on 16 vCPUs (AMD EPYC).", "Our DFT code, r²SCAN single point with band energies, 4 runs (80 atoms): from 8 s (18 k-points, bands at 8 k-points) to 24 s (18 k-points, bands at 46 k-points) on 16 vCPUs (AMD EPYC), summing to 59 s.", "Our DFT code, HSE06 single point with band energies (80 atoms, 18 k-points, bands at 3 k-points): 4.7 min on 32 vCPUs (Intel Xeon).", "Our DFT code, r²SCAN DFPT Γ-point phonons, permittivity and Born charges with their ground state (80 atoms, 30 k-points, further k-points of its own for the field's response): 3.8 min on 16 vCPUs (AMD EPYC).", "pydefect, finite-size charge corrections, 29 runs: 2 to 14 s each on 4 vCPUs, summing to 2.8 min.", "Its runs, timed or not, include those on the perfect crystal, and any on an element, but not those behind its hull of competing phases."]}}